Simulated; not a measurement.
{"formula": "Tl2Ni(SO4)2·6H2O", "space_group": "P2_1/c", "property": "electric field gradients and quadrupole couplings", "method": {"name": "r²SCAN+U (U = 2.4 eV on Ni)", "program": "our DFT code", "known_error": "In our tests on 74 crystals, none a known magnet or with a U, 83 quadrupole couplings lay typically 10% from the measured ones, but small ones can be far off, and in four salts with nearly degenerate d orbitals Fe's Mössbauer splittings were mostly 1.6 to 3 times too large."}, "notes": ["The gradients are for atoms at rest. Vzz is the tensor's principal value of largest size. A coupling is the size of eQVzz/h, for the isotope's tabulated quadrupole moment Q (Stone, IAEA, INDC(NDS)-0833, 2021). A site's number counts its element's sites in the structure's order.", "Spin–orbit coupling is left out, which can move the gradients at and beside Tl. In our tests it moved some heavy elements' by next to nothing, and Bi's in Bi₂Se₃ by over half.", "The gradient at Ni is less sure than the known error says. In our repeats of gradients over 0.3 × 10²¹ V/m² that passed our other checks, our DFT code's and VASP's sizes differed by over a quarter at 17 of 48 sites of Ni and 12 of 44 of Ir, against 4% of all others.", "We haven't compared a gradient at Tl with measurement, so the known error doesn't cover it.", "The gradients are those of the magnetic state, whose order, uneven filling of the orbitals or slight distortion can give a site a gradient or an asymmetry that the structure's symmetry forbids. Where it makes a site's atoms differ, the largest is given. An NQR line leaves out the hyperfine field of that order, which would split it.", "Our tests had no ²H. Where water or a CH₃, NH₃ or NH₄ group turns, a measured coupling is an average, and can be far smaller.", "The remaining notes are on the crystal's structure and ground state.", "In our tests on oxides of divalent Mn or Ni, the gap in r²SCAN with a U was mostly too narrow, by up to 1.8 eV.", "With spin–orbit coupling a gap in r²SCAN+U is usually too narrow, so it needn't be nearer the real one than the gap without.", "r²SCAN+U can choose the wrong magnetic order, or give one to a crystal that really has none."], "caution": "The crystal's structure or ground state is in some doubt; see the notes after the results.", "values": {"sites": {"Tl": {"Vzz_1e21_V_per_m2": -3.85, "asymmetry": 0.52}, "Ni": {"Vzz_1e21_V_per_m2": -2.49, "asymmetry": 0.56, "isotope": "61Ni", "quadrupole_coupling_size_MHz": 9.76, "highest_NQR_line_MHz": 5.13}, "H1": {"Vzz_1e21_V_per_m2": 3.33, "asymmetry": 0.1, "isotope": "2H", "quadrupole_coupling_size_MHz": 0.23, "highest_NQR_line_MHz": 0.179}, "H2": {"Vzz_1e21_V_per_m2": 3.16, "asymmetry": 0.11, "isotope": "2H", "quadrupole_coupling_size_MHz": 0.219, "highest_NQR_line_MHz": 0.17}, "H3": {"Vzz_1e21_V_per_m2": 3.46, "asymmetry": 0.11, "isotope": "2H", "quadrupole_coupling_size_MHz": 0.239, "highest_NQR_line_MHz": 0.186}, "H4": {"Vzz_1e21_V_per_m2": 3.31, "asymmetry": 0.12, "isotope": "2H", "quadrupole_coupling_size_MHz": 0.229, "highest_NQR_line_MHz": 0.178}, "H5": {"Vzz_1e21_V_per_m2": 3.26, "asymmetry": 0.13, "isotope": "2H", "quadrupole_coupling_size_MHz": 0.225, "highest_NQR_line_MHz": 0.176}, "H6": {"Vzz_1e21_V_per_m2": 3.44, "asymmetry": 0.12, "isotope": "2H", "quadrupole_coupling_size_MHz": 0.238, "highest_NQR_line_MHz": 0.186}, "S": {"Vzz_1e21_V_per_m2": -0.68, "asymmetry": 0.71, "isotope": "33S", "quadrupole_coupling_size_MHz": 1.15, "highest_NQR_line_MHz": 0.62}, "O1": {"Vzz_1e21_V_per_m2": -12.1, "asymmetry": 0.78, "Vzz_axis": "at 84° to the line to its nearest atom, an H", "isotope": "17O", "quadrupole_coupling_size_MHz": 7.48, "highest_NQR_line_MHz": 2.05}, "O2": {"Vzz_1e21_V_per_m2": 13.6, "asymmetry": 0.06, "Vzz_axis": "towards a neighbouring S", "isotope": "17O", "quadrupole_coupling_size_MHz": 8.41, "highest_NQR_line_MHz": 2.52}, "O3": {"Vzz_1e21_V_per_m2": -12.6, "asymmetry": 0.79, "Vzz_axis": "at 84° to the line to its nearest atom, an H", "isotope": "17O", "quadrupole_coupling_size_MHz": 7.78, "highest_NQR_line_MHz": 2.13}, "O4": {"Vzz_1e21_V_per_m2": 13.3, "asymmetry": 0.07, "Vzz_axis": "towards a neighbouring S", "isotope": "17O", "quadrupole_coupling_size_MHz": 8.26, "highest_NQR_line_MHz": 2.47}, "O5": {"Vzz_1e21_V_per_m2": -12.9, "asymmetry": 0.69, "Vzz_axis": "at 83° to the line to its nearest atom, an H", "isotope": "17O", "quadrupole_coupling_size_MHz": 7.96, "highest_NQR_line_MHz": 2.22}, "O6": {"Vzz_1e21_V_per_m2": 13.4, "asymmetry": 0.06, "Vzz_axis": "towards a neighbouring S", "isotope": "17O", "quadrupole_coupling_size_MHz": 8.28, "highest_NQR_line_MHz": 2.48}, "O7": {"Vzz_1e21_V_per_m2": 13.2, "asymmetry": 0.07, "Vzz_axis": "towards a neighbouring S", "isotope": "17O", "quadrupole_coupling_size_MHz": 8.17, "highest_NQR_line_MHz": 2.45}}}, "structure": {"cell": {"a": 6.211, "b": 12.309, "c": 9.095, "beta": 106.15}, "sites": [["Tl", "4e", 0.3494, 0.1497, 0.634], ["Ni", "2a", 0, 0, 0], ["H", "4e", -0.004, 0.1867, 0.8566], ["H", "4e", 0.0704, 0.5964, 0.7701], ["H", "4e", 0.0885, 0.1243, 0.2463], ["H", "4e", 0.3181, 0.0913, 0.2139], ["H", "4e", 0.3212, 0.6433, 0.5254], ["H", "4e", 0.3399, 0.5565, 0.4054], ["S", "4e", 0.2661, 0.6346, 0.0925], ["O", "4e", 0.0278, 0.1114, 0.8333], ["O", "4e", 0.0532, 0.6743, 0.1186], ["O", "4e", 0.161, 0.1109, 0.1652], ["O", "4e", 0.2198, 0.5669, 0.9531], ["O", "4e", 0.3007, 0.5654, 0.5018], ["O", "4e", 0.3903, 0.5674, 0.2253], ["O", "4e", 0.4082, 0.7287, 0.0786]], "relaxed_in": "r²SCAN+U (U = 2.4 eV on Ni)", "starting_structure": "a calculated one from the Materials Project"}, "ground_state": {"method": "r²SCAN+U", "program": "our DFT code", "energy_above_hull_meV_per_atom": 0, "magnetic_order": "ferromagnetic", "kind_of_order_is_decided_in_this_method": false}, "notes_on_the_results": {"notes": ["By Löwdin's projections, O2's p orbital along the axis of Vzz holds 1.44 electrons, and the two across it 1.79 each on average; O4's p orbital along the axis of Vzz holds 1.45 electrons, and the two across it 1.78 each on average; O6's p orbital along the axis of Vzz holds 1.44 electrons, and the two across it 1.78 each on average. These counts move charge from anions to cations, so they compare only between sites with like neighbours, and to about 0.03 electron. In our tests such counts followed large changes of a gradient, but not always those of about 10%.", "The remaining notes are on the crystal's structure and ground state.", "The magnetic order is undecided, since the lowest states are too close to rank with confidence.", "The gap depends on the order: in r²SCAN+U and on the same k-points, another state, with opposed spins and no net moment, has a gap that is 0.08 eV wider.", "The ground state's band edges weren't searched for again with spin–orbit coupling, so its gap with that may be too wide."]}, "run_times": {"this_property": ["Our DFT code, r²SCAN+U single point with electric field gradients (62 atoms, 60 k-points, spin-polarised): 1.7 min on 16 vCPUs (AMD EPYC).", "Our DFT code, r²SCAN+U single point (62 atoms, 60 k-points, spin-polarised): 2.2 min on 16 vCPUs (AMD EPYC).", "Together these used 62 vCPU-minutes."]}}